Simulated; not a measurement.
{"formula": "Ni3Pt", "space_group": "I4/mmm", "property": "magnetocrystalline anisotropy and orbital moments", "method": {"name": "r²SCAN with spin–orbit coupling, in the projected form, by second variation, summed by tetrahedra", "program": "dft", "known_error": "On 20 ferromagnetic metals in our tests, given their measured structures and orders, it had the measured easy direction for 16 and the anisotropy constant within a factor of two for 10, but another order can reverse its sign. r²SCAN has no unique form for spins that can tilt. On 60 random magnets with small cells, in the DFT code but with smearing, older PAW data and coarser k-meshes, the spin–orbit part in its multicollinear form, which we trust less, differed from the projected form's by a median of 21%, and had the other sign for 6. In the projected form, second variation came within 10% of self-consistent runs for 56 of the 58 of those that had both."}, "notes": ["The anisotropy field is 2K/M, the magnetic hardness is √(K/μ₀M²), and the bound on the energy product is for a coercivity as large as that field.", "With so heavy an element, second variation can be a third off a self-consistent result.", "The anisotropy is for 0 K, and includes the dipolar energy. We haven't tested the orbital moments against measurements.", "An element's sites are numbered as they come in the structure.", "The remaining notes are on the crystal's structure and ground state.", "r²SCAN can give a metal moments that are too large, or that the real one lacks, and can choose the wrong order."], "structure": {"cell": {"a": 3.629, "c": 7.211}, "sites": [["Ni", "2a", 0, 0, 0], ["Ni", "4d", 0, 0.5, 0.25], ["Pt", "2b", 0, 0, 0.5]], "relaxed_in": "r²SCAN", "starting_structure": "a calculated one from the Materials Project"}, "values": {"anisotropy_constant_MJ_per_m3": 3.92, "anisotropy_energy_meV_per_magnetic_atom": 0.39, "easy_axis": "c", "direction_is_clear_of_the_k_point_error": true, "anisotropy_field_T": 14, "magnetic_hardness_parameter": 3.22, "bound_on_the_energy_product_kJ_per_m3": 95, "spin_magnetisation_T": 0.69, "orbital_moments_μB": {"spins along c": {"Ni1": 0.007, "Ni2": 0.052, "Pt": 0.114}, "spins along a": {"Ni1": 0.04, "Ni2": 0.028, "Pt": 0.13}}}, "measured": ["Measured on Ni0.75Pt0.25 (alloy): saturation moment per atom 0.44 μB."], "ground_state": {"method": "r²SCAN", "program": "dft", "energy_above_hull_meV_per_atom": 0, "magnetic_order": "ferromagnetic"}, "notes_on_the_results": {"notes": ["Spin–orbit coupling is added to the collinear state by second variation. In r²SCAN the spin moments within atomic spheres are Ni1 0.83, Ni2 0.90, Pt 0.40 μB. The magnetic atoms are taken to be those of Ni1 and Ni2.", "The easy axis is c. Spins at right angles to it, along a, cost 0.387 meV per magnetic atom more, so K = 3.92 MJ/m³, to within about 0.19 from the k-points and how they are summed.", "In meV per magnetic atom, the energy along a less that along c is made of +0.357 from spin–orbit coupling in second variation with smearing, +0.030 from removing the smearing and +0.000 from the dipolar fields between the atoms (without a sample's shape). Half the change in each element's spin–orbit energy is Ni −0.108, Pt +0.441. That splits what two elements cause together equally between them, and would add up to the first part if second order were exact.", "Orbital moments are means over a site's atoms, projected on orthogonalised (Löwdin) atomic orbitals, in second variation, and positive where parallel to the atom's spin.", "The dipolar part is summed over the spin density of the run without spin–orbit coupling. It leaves out each atom's field on itself, taking an atom to be all the points that lie nearest to it.", "In its projected form, r²SCAN sees the spin density only along the direction that is being tested, so a tilt of the spins away from that direction has no exchange field.", "The finest k-mesh has 23,328 points. The directions' energies are summed on it by tetrahedra, which have no smearing but converge more slowly with the k-mesh. The density, the spin and orbital moments and the elements' shares have a Gaussian smearing of 0.1 eV. The PAW data and the cutoff, of 627 eV, are the defaults of the DFT code."]}, "run_times": {"this_property": ["r²SCAN single point (4 atoms, 864 k-points, spin-polarised): 17 s on 4 vCPUs (Intel Xeon).", "NumPy and SciPy, dipolar sum over the spin density: 2 s on 4 vCPUs (Intel Xeon).", "r²SCAN single point with force-theorem magnetic anisotropy, continued from the converged state, 2 runs (4 atoms, 864 k-points, spin-polarised): 1.9 min (6,912-point k-mesh for the non-self-consistent bands) and 3.9 min (23,328-point k-mesh for the non-self-consistent bands) on 4 vCPUs (Intel Xeon).", "Together these used 24 vCPU-minutes."]}}